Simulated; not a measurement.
{"formula": "KMgUBr6", "space_group": "P-31c", "property": "effective masses", "method": {"name": "r²SCAN+U without spin–orbit coupling or phonons, as the bare bands' conductivity masses, averaged over each edge's carriers at 300 K", "program": "The DFT code and BoltzTraP2 26.3.1"}, "notes": ["A carrier's mass is the harmonic mean over directions.", "The distance to the next band is the least at one k-point, among the states within 0.1 eV of the edge.", "A density-of-states mass is that of one band with both spins which would hold as many carriers.", "Spin–orbit coupling splits a degenerate valence top, and can make the holes' density-of-states mass lighter.", "The moments are held in their order, which a real crystal may have lost at 300 K. Another order, even of nearly the same energy, can halve or double a heavy mass.", "Values are capped at 50 mₑ. A heavier mass is only rough, and the interpolation's noise can make it far too light.", "These masses can depend strongly on the U, and with the same U two codes differed by a quarter in one of our tests. Real carriers in such a crystal may hop as small polarons, which are left out.", "In reality an actinide's 5f bands are much changed by spin–orbit coupling and by correlation, which are left out, so the figures for any edge that is made of them are only a rough guide.", "The remaining notes are on the crystal's structure and ground state.", "The ground state's moments on uranium are the spins alone, without the orbital moments that spin–orbit coupling brings. The real moments on uranium, and their order, may be quite different, or they may vanish.", "In our tests on UO₂, CeO₂ and CeF₃, the gap in r²SCAN+U was about 1 to 3 eV too narrow (against the measured gaps in Chen and Kaltsoyannis, J. Phys. Chem. C 126, 11426, 2022; Lukens et al., Chemical Science, 2023; and Itoh et al., Journal of Luminescence, 2009).", "With spin–orbit coupling a gap in r²SCAN+U is usually too narrow, so it needn't be nearer the real one than the gap without.", "r²SCAN+U can choose the wrong magnetic order, or give one to a crystal that really has none."], "caution": "Some of these results are doubtful; see the notes after them.", "values": {"electron_mass_mₑ": 5.6, "electron_masses_by_direction_mₑ": {"in the ab plane": 3.8, "along c": "over 50"}, "electron_density_of_states_mass_mₑ": 6.8, "effective_density_of_conduction_states_at_300_K_per_cm3": 4.5e+20, "conduction_bottom_at": "K", "distance_to_the_next_conduction_band_of_its_spin_eV": 0.0, "distance_to_the_conduction_bottom_of_the_other_spin_eV": 0.29, "hole_mass_mₑ": "over 50", "hole_masses_by_direction_mₑ": {"in the ab plane": "over 50", "along c": "over 50"}, "hole_density_of_states_mass_mₑ": 35, "effective_density_of_valence_states_at_300_K_per_cm3": 5.2e+21, "valence_top_at": "Γ", "distance_to_the_next_valence_band_of_its_spin_eV": 0.0, "distance_to_the_valence_top_of_the_other_spin_eV": 2.41}, "structure": {"cell": {"a": 7.286, "c": 14.119}, "sites": [["K", "2b", 0, 0, 0], ["Mg", "2c", "1/3", "2/3", 0.25], ["U", "2d", "2/3", "1/3", 0.25], ["Br", "12i", 0.0243, 0.3781, 0.1374]], "relaxed_in": "r²SCAN+U (U = 1 eV on uranium)", "starting_structure": "a calculated one from the Alexandria database"}, "ground_state": {"method": "r²SCAN+U", "program": "dft", "energy_above_hull_meV_per_atom": 33, "magnetic_order": "ferromagnetic", "kind_of_order_is_decided_in_this_method": false}, "notes_on_the_results": {"notes": ["Electrons, whose edge lies at K: 3.77 mₑ in the ab plane and 240 along c, with a harmonic mean of 5.61. Their density-of-states mass, that of one band with both spins which would hold as many carriers as all their valleys do, is 6.80 mₑ. Two bands of one spin meet at the edge, to within 5 meV. The other spin's edge lies about 0.29 eV higher.", "The valence band comes within 0.02 eV of its top at K too.", "Holes, whose edge lies at Γ: 390 mₑ in the ab plane and 520 along c, with a harmonic mean of 430. Their band comes within 0.02 eV of that edge at K, where the gap counts as direct. Their density-of-states mass, that of one band with both spins which would hold as many carriers as all their valleys do, is 34.9 mₑ. Two bands of one spin meet at the edge, to within 5 meV. The other spin's edge lies about 2.41 eV lower.", "HSE06 puts the conduction bottom at Γ, so the electrons' masses may differ from these.", "The remaining notes are on the crystal's structure and ground state.", "The magnetic order is undecided, since the lowest states are too close to rank with confidence. The spins lie 7.3 Å or more apart and hardly couple, so they would be paramagnetic at all but the lowest temperatures."], "on_the_method": {"known_error": "We have no test on magnets or on bands as narrow as its electrons' and holes', whose masses depend strongly on the functional and the U, and whose real carriers often hop as small polarons."}}, "run_times": {"this_property": ["r²SCAN+U single point with band energies, 6 runs (18 atoms, 75 k-points, spin-polarised): from 28 s (bands at 1 k-point) to 5.0 min (bands at 320 k-points) on 16 vCPUs, summing to 12 min.", "BoltzTraP2, band interpolation and Boltzmann transport (18 atoms, 20 bands, 100 irreducible k-points): 5 s on 4 vCPUs (AMD EPYC).", "Together these used 3.2 vCPU-hours."]}}